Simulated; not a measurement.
{"formula": "SrMg30MnO32", "space_group": "P4/mmm", "property": "band gap", "method": {"name": "HSE06, without phonons or spin–orbit coupling", "program": "dft"}, "notes": ["Whether the gap is direct is left open, since the calculated cell is nearly 32 copies of a smaller one, whose bands it folds together.", "Excitations within a partly filled d shell can absorb light far below this gap.", "The remaining notes are on the crystal's structure and ground state.", "r²SCAN+U can choose the wrong magnetic order, or give one to a crystal that really has none."], "caution": "The crystal's structure or ground state is in some doubt; see the notes after the results.", "values": {"band_gap_eV": 4.18, "gap_type": null, "least_direct_gap_eV": null, "sizes_of_the_largest_moments_within_atomic_spheres_μB": {"Mn": 4.2}}, "structure": {"cell": {"a": 8.512, "c": 8.513}, "sites": [["Sr", "1a", 0, 0, 0], ["Mg", "1b", 0, 0, 0.5], ["Mg", "1d", 0.5, 0.5, 0.5], ["Mg", "2e", 0, 0.5, 0.5], ["Mg", "2f", 0, 0.5, 0], ["Mg", "4j", 0.2541, 0.2541, 0], ["Mg", "4k", 0.2505, 0.2505, 0.5], ["Mg", "8s", 0.2551, 0, 0.2552], ["Mg", "8t", 0.2495, 0.5, 0.2516], ["Mn", "1c", 0.5, 0.5, 0], ["O", "2g", 0, 0, 0.2705], ["O", "2h", 0.5, 0.5, 0.2575], ["O", "4i", 0, 0.5, 0.2547], ["O", "4l", 0.2699, 0, 0], ["O", "4m", 0.2535, 0, 0.5], ["O", "4n", 0.2469, 0.5, 0], ["O", "4o", 0.2501, 0.5, 0.5], ["O", "8r", 0.25, 0.25, 0.2498]], "relaxed_in": "r²SCAN+U (U = 1.7 eV on Mn)", "starting_structure": "a calculated one from the Materials Project"}, "ground_state": {"method": "r²SCAN+U", "program": "dft", "energy_above_hull_meV_per_atom": 47, "band_gap_eV": 3.39, "magnetic_order": "ferromagnetic", "kind_of_order_is_decided_in_this_method": false}, "notes_on_the_results": {"notes": ["The remaining notes are on the crystal's structure and ground state.", "The magnetic order is undecided, since the lowest states are too close to rank with confidence. The spins lie 8.5 Å or more apart and hardly couple, so they would be paramagnetic at all but the lowest temperatures.", "The gap depends on the order: in r²SCAN+U and on the same k-points, another state, with opposed spins and no net moment, has a gap that is 0.06 eV wider."], "on_the_method": {"known_error": "We have no test on such salts of divalent manganese, and in our tests on ten ionic halides without moments, to which it gave 4 to 6 eV, HSE06 was 1.1 to 2.6 eV narrower than the measured band gap."}}, "run_times": {"this_property": ["HSE06 single point with band energies (64 atoms, 8 k-points, bands at 3 k-points, spin-polarised): 93 s on 32 vCPUs (Intel Xeon)."]}}